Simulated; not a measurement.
{"formula": "La4CrOS6", "space_group": "Cm", "property": "dielectric response", "method": {"name": "r²SCAN finite displacements for the vibrations and the Born charges, by forces and Berry phases, and HSE06 perturbation theory for the electronic permittivity, at 0 K, in its magnetic order", "program": "dft", "known_error": "In our tests of this method on magnetic insulators in which HSE06 gave a value, most of them with a U, the electronic permittivity was typically 5% from the measured one (12 crystals, whose mean errors reached 10%), and the static one typically 7% (15, many measured at room temperature, whose mean errors reached 21%)."}, "notes": ["Perturbation theory here doesn't take r²SCAN with spin, so the electronic permittivity is HSE06's, on the same structure.", "The indices and the reflectance, at normal incidence, hold well below the gap and above the vibrations, and the polarisability is by Clausius and Mossotti's relation. A single permittivity is a mean over directions, and the single index and the reflectance follow from the mean electronic permittivity. The principal indices are listed lowest first, and the birefringence is their spread.", "Tensors have x along a and y in the plane of a and b, and a Born tensor is that of the atom at its site's listed position, with a row for each direction of the field. An element's sites are numbered in the structure's order.", "The listed frequencies are harmonic, at Γ and transverse, with each degenerate set given once, and a negative one is imaginary. Stability away from Γ wasn't calculated.", "The remaining notes are on the crystal's structure and ground state.", "r²SCAN can choose the wrong magnetic order, or give one to a crystal that really has none.", "r²SCAN puts the magnetic metals Cr, Fe and Co too low in energy beside many of their compounds, so this crystal's energy above the hull may be too high."], "caution": "Some of these results are doubtful; see the notes after them.", "values": {"static_permittivity": null, "electronic_permittivity": 6.41, "ionic_permittivity": null, "refractive_index": 2.53, "principal_refractive_indices": [2.517, 2.518, 2.56], "birefringence": 0.044, "reflectance_below_the_gap": 0.188, "electronic_polarisability_Å3_per_formula_unit": 41.0, "static_permittivity_tensor": null, "electronic_permittivity_tensor": [[6.33, 0, -0.01], [0, 6.34, 0], [-0.01, 0, 6.55]], "born_charges_e": [{"site": "La1", "mean": 4.23, "tensor": [[4.93, 0, -0.2], [0, 3.89, 0], [0.12, 0, 3.88]]}, {"site": "La2", "mean": 4.43, "tensor": [[4.2, 0, 0.09], [0, 4.24, 0], [0.15, 0, 4.87]]}, {"site": "La3", "mean": 4.44, "tensor": [[4.24, 0, 0.07], [0, 4.22, 0], [0.02, 0, 4.87]]}, {"site": "La4", "mean": 4.38, "tensor": [[4.98, 0, 0.19], [0, 4.01, 0], [-0.22, 0, 4.13]]}, {"site": "La5", "mean": 4.36, "tensor": [[4.15, 0.4, 0.11], [0.34, 4.85, 0.25], [-0.11, -0.1, 4.07]]}, {"site": "La6", "mean": 4.28, "tensor": [[4.32, -0.49, -0.16], [-0.53, 4.63, 0.23], [0, -0.1, 3.91]]}, {"site": "Cr1", "mean": 1.66, "tensor": [[1.05, 0, 0.07], [0, 1.21, 0], [0.05, 0, 2.73]]}, {"site": "Cr2", "mean": 1.75, "tensor": [[1.39, 0, 0.17], [0, 1.1, 0], [0.01, 0, 2.78]]}, {"site": "O1", "mean": -3.43, "tensor": [[-3.34, 0, 0.06], [0, -3.38, 0], [0.14, 0, -3.58]]}, {"site": "O2", "mean": -3.44, "tensor": [[-3.34, 0, -0.02], [0, -3.4, 0], [0.03, 0, -3.58]]}, {"site": "S1", "mean": -2.78, "tensor": [[-2.75, 0, -0.05], [0, -2.78, 0], [0.08, 0, -2.8]]}, {"site": "S2", "mean": -2.75, "tensor": [[-2.65, 0, -0.1], [0, -2.87, 0], [-0.2, 0, -2.73]]}, {"site": "S3", "mean": -2.54, "tensor": [[-2.45, 0, -0.5], [0, -2.54, 0], [-0.35, 0, -2.62]]}, {"site": "S4", "mean": -2.48, "tensor": [[-2.57, 0, 0.18], [0, -2.3, 0], [-0.09, 0, -2.58]]}, {"site": "S5", "mean": -2.77, "tensor": [[-2.68, -0.05, -0.01], [-0.06, -2.82, 0.02], [0.06, -0.08, -2.81]]}, {"site": "S6", "mean": -2.76, "tensor": [[-2.82, -0.08, -0.04], [-0.03, -2.69, 0.04], [-0.07, 0.14, -2.77]]}, {"site": "S7", "mean": -2.42, "tensor": [[-2.43, 0.09, -0.13], [0.07, -2.3, -0.41], [0.05, -0.37, -2.54]]}, {"site": "S8", "mean": -2.43, "tensor": [[-2.37, -0.03, 0.25], [0.04, -2.37, -0.11], [0.19, 0.08, -2.55]]}], "infrared_active_frequencies_cm-1": [-73, 27, 31, 56, 63, 65, 71, 73, 82, 84, 87, 91, 92, 95, 97, 108, 111, 114, 127, 132, 134, 141, 146, 150, 156, 160, 162, 173, 174, 176, 180, 180, 182, 184, 186, 189, 191, 193, 193, 199, 201, 202, 216, 218, 221, 222, 225, 228, 232, 244, 244, 247, 251, 257, 260, 261, 271, 271, 272, 275, 279, 282, 287, 358, 363, 368, 372, 375, 377], "permittivity_that_each_adds": null, "other_optical_frequencies_cm-1": [], "highest_polar_longitudinal_frequency_cm-1": 406}, "structure": {"cell": {"a": 16.505, "b": 9.488, "c": 6.832, "beta": 92.08}, "sites": [["La", "2a", 0, 0, 0], ["La", "2a", 0.1329, 0, 0.4745], ["La", "2a", 0.472, 0, 0.9757], ["La", "2a", 0.6052, 0, 0.5129], ["La", "4b", 0.2062, 0.2025, 0.0105], ["La", "4b", 0.4031, 0.2068, 0.5052], ["Cr", "2a", 0.7992, 0, 0.6716], ["Cr", "2a", 0.8016, 0, 0.1741], ["O", "2a", 0.1379, 0, 0.1301], ["O", "2a", 0.4704, 0, 0.6307], ["S", "2a", 0.2708, 0, 0.7295], ["S", "2a", 0.3356, 0, 0.2245], ["S", "2a", 0.6804, 0, 0.9321], ["S", "2a", 0.9247, 0, 0.3815], ["S", "4b", 0.0382, 0.2934, 0.2317], ["S", "4b", 0.0675, 0.2056, 0.729], ["S", "4b", 0.2436, 0.3217, 0.4196], ["S", "4b", 0.3615, 0.3225, 0.8951]], "relaxed_in": "r²SCAN", "starting_structure": "a guess, made by putting other elements into a known structure and scaling its cell"}, "ground_state": {"method": "r²SCAN", "program": "dft", "energy_above_hull_meV_per_atom": 31, "magnetic_order": "ferrimagnetic"}, "notes_on_the_results": {"notes": ["The static permittivity is too unsure to count as a result. A vibration at Γ is imaginary, at 73i cm⁻¹, so in r²SCAN the crystal would distort, unless zero-point motion or heat holds it. The ions' response holds only at a minimum. Moving the atoms along the vibration at 73i cm⁻¹ would lower the space group to P1. From the electrons and the real vibrations alone, the static permittivity would be 21.8 along b, and from 20.2 to 22.1 in the plane of a and c, with a mean of 21.4.", "The lowest optical vibration's kinetic energy is 75% S and 19% La, and the highest one's 84% O and 13% S.", "By site, the lowest vibration's kinetic energy is 37% S7 and 36% S8.", "Where the gap without exact exchange is narrow or closed, as it is here, HSE06's electronic permittivity can be far off.", "Whether it has a gap depends on its magnetic state, since it is a metal in at least one other that was tried.", "For comparison, the crystal was relaxed again and calculated wholly in PBEsol, with a U of 2.8 eV on Cr. Its volume there is 4.0% smaller. Its gap on the k-mesh is then 0.60 eV. That gives a mean electronic permittivity of 8.13 and no firm static one, with the lowest vibration at 87i cm⁻¹. That relaxation, and any run in PBEsol with phonons or Berry phases, count in this record's times, but not in its values.", "The remaining notes are on the crystal's structure and ground state.", "The crystal's relaxation began in space group P6_3mc with 24 atoms in the primitive cell, and didn't keep that symmetry.", "Its opposed Cr moments are equal, as in an antiferromagnet, and it counts as ferrimagnetic only because no symmetry relates their sites.", "Against the structure on which the magnetic orders were first compared, the lowest one's relaxation strains the crystal by up to 2.1% and shifts atoms by up to 0.18 Å.", "Without a U, the gap in r²SCAN of a compound with moments on an open d shell can be several times too narrow."]}, "run_times": {"this_property": ["r²SCAN finite-difference Γ-point phonons with their ground state (24 atoms, 80 k-points, spin-polarised): 1.9 h on 16 vCPUs (Intel Xeon).", "r²SCAN single point with Berry-phase polarisation, 85 runs (24 atoms, 96 k-points, spin-polarised): 35 s to 3.2 min each on 16 vCPUs, summing to 2.2 h.", "HSE06 single point (24 atoms, 18 k-points, spin-polarised): 1.7 min on 16 vCPUs (Intel Xeon).", "HSE06 DFPT permittivity and Born charges with their ground state (24 atoms, 18 k-points, further k-points of its own for the field's response, spin-polarised): 15 min on 32 vCPUs (Intel Xeon).", "PBEsol+U single point, 5 runs (spin-polarised): from 31 s (48 atoms, 16 k-points) to 5.4 min (48 atoms, 4×4×4 k-mesh) on 16 vCPUs (Intel Xeon), summing to 10 min.", "PBEsol+U search for the lowest filling of the orbitals (48 atoms, 4 k-points, spin-polarised, light settings): 3.0 min on 16 vCPUs (Intel Xeon).", "PBEsol+U relaxation (48 atoms, 24 k-points, spin-polarised, 7 steps): 1.7 min on 16 vCPUs (AMD EPYC).", "PBEsol+U single point with band energies, 2 runs (24 atoms, 80 k-points, spin-polarised): 1.7 min (bands at 35 k-points) and 3.6 min (bands at 105 k-points) on 16 vCPUs (Intel Xeon).", "PBEsol+U DFPT Γ-point phonons, permittivity and Born charges with their ground state (24 atoms, 80 k-points, further k-points of its own for the field's response, spin-polarised): 28 min on 16 vCPUs (Intel Xeon).", "Together these used 88 vCPU-hours."]}}